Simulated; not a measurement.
{"property": "core-level binding energies and their shifts (XPS)", "molecule": "SF6", "molecule_name": "sulfur hexafluoride", "structure_from": "One conformer of a single free molecule, which r²SCAN+rVV10 in our DFT code relaxed from the learned potential OrbMol's. Some such vapours are largely dimers, and some of these compounds may never have been made.", "series": ["Core levels of fluorinating gases, as free molecules, changing the gas", "Core levels of compounds of S, as free molecules, changing the ligands", "Core levels of the compounds MF6, as free molecules, changing the central atom M"], "definition": "A binding energy is the energy that takes one electron out of that atom's core shell, with the other electrons relaxed and the nuclei held, as in the main line of an X-ray photoelectron spectrum (XPS). It counts from the vacuum level. A shift is this line less the other, so that a positive one is a higher binding energy. Its initial-state part is the change in the depth of the shell's Kohn–Sham level without a hole, and its final-state part is the rest, which is negative where the hole is better screened. Satellites, multiplets and vibrations are left out.", "method": "Plane-wave PAW DFT in VASP 6.6.1, in r²SCAN, HSE06, RPBE and PBEsol, all on that one structure, with a cutoff of 450 eV, real-space projectors, Gaussian smearing of 0.05 eV and a cube 14 Å wide, with the Coulomb kernel cut off. The PAW files are S_GW and F. Each energy is the difference of two self-consistent total energies, with and without the hole (ΔSCF). The hole is spherical and has no spin, and the rest of the core is frozen. The runs have no spin. The electron leaves the molecule. With a hole the bands' fillings are held, with few or no empty bands, so VASP's warnings of too few bands and of their order are expected. The energy is minimised until a step gains under 3 meV, or for at most 40 steps (twice, if those still gain over 30), in PBEsol from the ground state's orbitals, and then in each other functional from the last one's. That aims at the state which grows out of the ground state, though where the hole pulls an empty level down, electrons can drift into it. Charges are Bader's, from critic2, and count the hole's own. They're only a rough guide to a shift, since a hole makes its atom's basin swell, and the border between two atoms of one element moves easily.", "scale": "The calculation gives only differences, so each functional is made to match one measured line of each element, which no shift depends on: S 2p3/2 at 170.2 eV in H2S gas (as given by Jolly, 1980); F 1s at 694.31 eV in HF gas (as given by Beach, 1985).", "known_errors": "Our lab check was on free molecules. r²SCAN missed 90 measured shifts between two gases or two atoms of one by 0.14 eV on average, or 7% of their mean size (HSE06 by 0.16 eV, RPBE by 0.21 eV and PBEsol by 0.17 eV), and by 0.8 at most, and had the right sign in 86 of the 86 of 0.2 eV or more. That met our own marks. On the molecules by which we chose the PAW files, r²SCAN's shifts differed on average from those of all-electron PySCF, whose whole core relaxes, by 0.29 eV for S (6%; 6 molecules; 0.05 eV in the final-state part alone) and 0.03 eV for F (3%; 8 molecules; 0.01 eV in the final-state part alone). A line also depends on its structure: bonds 0.02 Å shorter moved one molecule's Hf 4f by 0.22 eV.", "second_code": "PySCF repeated the shifts on the same structures, also with a spherical hole that has no spin, but always in the line's own shell, and with the whole core relaxed. Its r²SCAN has all electrons, scalar relativity (X2C), and Dyall's triple-zeta basis, with its core functions on the hole's atom. That missed 84 of our check's measured shifts by 0.14 eV on average, or 7%, where VASP's r²SCAN missed them by 0.13. Its CCSD(T) correlates the valence of a Hartree–Fock state, in which our own script holds the hole as a fixed potential. It has no relativity, and def2-TZVP, which is uncontracted on the hole's atom. That missed 59 of our check's measured shifts by 0.07 eV on average, or 3%, where VASP's r²SCAN missed them by 0.10.", "lines": [{"line": "S 2p3/2", "atom": "S1", "which_is": "S bonded to 6 F", "atoms_like_it_with_itself": 1, "bond_lengths_ang": {"F": [1.57, 1.57, 1.57, 1.57, 1.57, 1.57]}, "binding_energy_eV": {"r²SCAN": 180.09, "HSE06": 180.39, "RPBE": 179.56, "PBEsol": 179.57}, "shifts": [{"from": "free H2S's S bonded to 2 H", "eV": {"r²SCAN": 9.89, "HSE06": 10.19, "RPBE": 9.36, "PBEsol": 9.37}, "initial-state_part_in_r²SCAN_eV": 10.07, "final-state_part_in_r²SCAN_eV": -0.18}], "that_shift_in_PySCF": {"eV": {"r²SCAN": 9.29, "CCSD(T)": 9.98}}, "in_r²SCAN": {"bader_charge_without_and_with_the_hole_e": [4.01, 3.1]}}, {"line": "F 1s", "atom": "F2", "which_is": "F bonded to S", "atoms_like_it_with_itself": 6, "bond_lengths_ang": {"S": [1.57]}, "binding_energy_eV": {"r²SCAN": 694.88, "HSE06": 694.89, "RPBE": 694.59, "PBEsol": 694.8}, "shifts": [{"from": "free HF's F bonded to H", "eV": {"r²SCAN": 0.57, "HSE06": 0.58, "RPBE": 0.28, "PBEsol": 0.49}, "initial-state_part_in_r²SCAN_eV": 2.03, "final-state_part_in_r²SCAN_eV": -1.46}], "that_shift_in_PySCF": {"eV": {"r²SCAN": 0.56, "CCSD(T)": 0.75}}, "in_r²SCAN": {"bader_charge_without_and_with_the_hole_e": [-0.67, 0.06]}}], "agreement_of_the_functionals": {"shifts_whose_sign_they_agree_on": 2, "shifts_whose_sign_they_disagree_on": 0, "their_mean_span": "0.56 eV, or 11% of the shifts' mean size"}, "structure": {"about": "In Å. The atoms with lines are numbered.", "atoms": ["S1 0.00 0.00 0.00", "F2 0.87 -1.06 -0.77", "F 0.12 0.99 -1.22", "F -1.30 -0.62 -0.63", "F -0.87 1.06 0.77", "F 1.30 0.62 0.63", "F -0.12 -0.99 1.22"]}, "run_times": ["a molecule's ground state and core hole in PySCF, in r²SCAN, 2 runs (7 atoms): 61 to 63 s each on 16 vCPUs (Intel Xeon).", "a molecule's ground state and core hole in PySCF, in CCSD(T), 2 runs (7 atoms): 1,419 to 2,574 s each on 16 vCPUs (AMD EPYC, Intel Xeon)."]}